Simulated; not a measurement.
{"formula": "C16H14I2N2", "space_group": "P2_1/c", "property": "spin–orbit splittings at the band edges", "method": {"name": "r²SCAN with spin–orbit coupling", "program": "dft", "known_error": "In our tests on 11 semiconductors with no atom heavier than tellurium, r²SCAN's split-off energies were typically 5% under the measured ones (in Carrier and Wei, arXiv:cond-mat/0403409), while its gaps are usually too narrow, and its spin splittings have had only one test against measurement (Sakano et al., arXiv:1205.3005)."}, "notes": ["The bands, and so the gap, were made self-consistent with spin–orbit coupling, with no atom moved.", "The crystal has an inversion, which with time reversal keeps every level twofold, so no band's spins are split.", "Coordinates of k are in the reciprocal axes of the conventional cell.", "The remaining notes are on the crystal's structure and ground state.", "In a crystal of molecules, the gap in r²SCAN+rVV10 was typically 35 to 45% narrower than by G₀W₀ in our tests."], "values": {"r²SCAN_gap_without_the_coupling_eV": 3.11, "r²SCAN_gap_with_the_coupling_eV": 3.03, "valence_top_at": "near k = (0.17, 0, 0.33)", "conduction_bottom_at": "Γ", "valence_spin_splitting_meV": 0, "valence_spin_splitting_coefficient_α_eV_Å": 0, "conduction_spin_splitting_meV": 0, "conduction_spin_splitting_coefficient_α_eV_Å": 0}, "structure": {"cell": {"a": 12.008, "b": 4.559, "c": 14.465, "beta": 94.99}, "sites": [["C", "4e", 0.0513, 0.0738, 0.0255], ["C", "4e", 0.175, 0.7379, 0.6093], ["C", "4e", 0.2641, 0.5433, 0.1221], ["C", "4e", 0.2935, 0.0949, 0.7074], ["C", "4e", 0.3233, 0.0337, 0.5464], ["C", "4e", 0.3778, 0.1946, 0.2158], ["C", "4e", 0.4089, 0.2368, 0.555], ["C", "4e", 0.4361, 0.1259, 0.1398], ["H", "4e", 0.0304, 0.1482, 0.0943], ["H", "4e", 0.073, 0.2669, 0.9856], ["H", "4e", 0.1352, 0.6721, 0.6716], ["H", "4e", 0.3003, -0.0731, 0.4806], ["H", "4e", 0.398, 0.0832, 0.2813], ["H", "4e", 0.4542, 0.2119, -0.0045], ["H", "4e", 0.5022, 0.536, 0.6476], ["N", "4e", 0.1437, 0.6294, 0.5302], ["I", "4e", 0.2197, 0.5143, 0.3304]], "relaxed_in": "r²SCAN+rVV10", "starting_structure": "a measured one from the Crystallography Open Database"}, "ground_state": {"method": "r²SCAN+rVV10", "program": "dft", "energy_above_hull_meV_per_atom": 288, "magnetic_order": "none"}, "notes_on_the_results": {"notes": ["Without the coupling, neither edge is a threefold level that lies clear of the other bands, so no split-off energy is given."]}, "run_times": {"this_property": ["r²SCAN single point, 2 runs (68 atoms): 11 s (12 k-points) and 16 s (48 k-points) on 16 vCPUs.", "r²SCAN single point with band energies, 2 runs (68 atoms, 12 k-points): 27 s (bands at 37 k-points) and 36 s (bands at 52 k-points) on 16 vCPUs (Intel Xeon).", "r²SCAN+SOC single point with band energies (68 atoms, 12 k-points, with a search for the band edges over many further k-points): 71 s on 16 vCPUs (Intel Xeon).", "Together these used 43 vCPU-minutes."]}}